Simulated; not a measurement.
{"fragment": "CHOH", "formula": "CH2O", "covered_by": "F*, 10 in the cell, or 9.9 a nm²", "face": "Rh(111)", "about": "Part of a network of reactions for the thermal atomic layer deposition of Rh on itself. The slab was cut from the crystal at rev-vdW-DF2's lattice (a = 3.811 Å), and is 6.6 Å thick, with its lowest 50% of atoms held. In rev-vdW-DF2's tests of this slab with Cl, CO and an adatom, a finer k-mesh than the energies' moved an energy of adsorption by up to 0.01 eV (0.6%), a wider cell (where the site was the same) by 0.04 eV (2.1%), and more held layers by 0.06 eV (3.0%), where the percentages are of those energies' mean size. The clean slab has no moment in rev-vdW-DF2, but r²SCAN+rVV10 has a magnetic state that is 3 meV an atom lower, which isn't used.", "method": "Plane-wave PAW DFT in our DFT code. rev-vdW-DF2 made the structures and vibrations, from starts that learned potentials proposed, and r²SCAN+rVV10, optB88-vdW and RPBE are single points on those structures. optB88-vdW is close kin to rev-vdW-DF2, so their agreement shows little. RPBE has no dispersion, so it binds large fragments too weakly, to the slab and to each other. A star marks what is adsorbed. Energies are electronic, with no zero-point energy unless they say so. PET-MAD ran with D3 dispersion. The slab is Rh64, with its lowest 32 atoms held, in a cell of 1.01 nm² by 22.5 Å, with a dipole correction. Its k-mesh is 2×2 shifted for structures and 3×3 shifted for energies, which are extrapolated from a Gaussian smearing of 0.2 eV. Each energy had a search for lower electronic states. rev-vdW-DF2's also tested for a magnet, and the other methods have spin only where it found one. In a bond or a structure the slab's atoms are marked (s) and the layer's (l), and z is from the slab's highest atom under the layer alone. Atoms count as bonded within 1.22 times the sum of their covalent radii plus 0.1 Å, and hollows of different stacking aren't told apart. Wavenumbers are with the slab held still, so by the reduced mass the stretch of a bond to one of its atoms is too low, by up to about half where that atom is much the lighter. The layer is held still too, so the stretch of a heavy atom's bond to one of its light atoms can be several times too low. The layer's copies are spectators, and whatever the equation names is added to them. Every structure has that same count, which stay whole on the slab but are arranged anew, and its energy is taken against the layer alone, as its own search arranged it, which needn't be the lowest way. What is added can squeeze the spectators into the rest of a small cell, which can cost more than on a wide face at this coverage. Only a metal atom that is added, bare or in a complex, may bond to spectators, and not if one of its ligands is their like. Any other bond to one counts as another species, and so as another step. Whether such a layer would form, or last at a process's temperature, isn't tested here.", "the_layer_alone_in_rev-vdW-DF2": {"copies_by_their_bonds": {"F to 2 Rh": 4, "F to 1 Rh": 3, "F to 3 Rh": 3}}, "known_errors": ["Against 9 binding energies of H, O and small molecules on Ru, Rh and Ir, derived from measurements, the mean absolute error was 0.33 eV (29% of the mean size) in rev-vdW-DF2, 0.49 (43%) in r²SCAN+rVV10, 0.33 (29%) in optB88-vdW and 0.29 (25%) in RPBE. In rev-vdW-DF2, all of them were too strong. RPBE's error is mostly that of NH₃ and two alkanes, which it binds too weakly or not at all. In rev-vdW-DF2, 7 differences between them of over 0.2 eV (0.61 on average) were 25% off, and 100% had the right sign. So rev-vdW-DF2 missed our pass mark (0.2 eV and 25%, with differences under 50% off and 85% right in sign). Trends between faces are barely tested. No measured case had a halogen, a precursor or a large ligand, or was on Mo or a compound.", "That check is of clean faces. Among spectators only two values were checked, water's binding among O on Ru and CO's barrier to burning among O on Rh (with 0.44 of a layer, against the measured 0.5), and the mean absolute error was 0.18 eV (20% of the mean size) in rev-vdW-DF2, 0.33 (37%) in r²SCAN+rVV10, 0.18 (21%) in optB88-vdW and 0.27 (30%) in RPBE. These are too few for a pass.", "A lower arrangement may exist. A fragment that is no step's reactant has seldom had such a start.", "Of 161 random states and tops on covered faces, a search twice as long from another seed found one lower by over 0.1 eV for 29 (18%), by 1.12 eV at most, and only a higher one for 25. It found one for 1 of the 2 that had none.", "In 14 random cases with no spin in the narrower cells, VASP's r²SCAN+rVV10 gave the saddles' heights over their two ends within 0.008 eV of this program's on average (1.0% of their mean size), and 0.04 eV at worst."], "search": "The learned potential PET-MAD relaxed 72 starts, and then 32 changes to the lowest. Some were set aside, as it bonded to a spectator (39 starts); a spectator rose out of contact with the slab (7 starts). Another learned potential relaxed the lowest again. DFT relaxed 4 of the proposed structures.", "reaction": "CH4(g) + H2O(g) → CHOH* + 2 H2(g)", "its_energy_eV": {"covered": {"rev-vdW-DF2": 0.65, "r²SCAN+rVV10": 0.65, "optB88-vdW": 0.63, "RPBE": 1.54, "range": "0.91 eV, 105% of their mean size (0.02 eV without RPBE)", "signs": "agree"}, "clean": {"rev-vdW-DF2": 1.21, "r²SCAN+rVV10": 1.27, "optB88-vdW": 1.21, "RPBE": 1.91}}, "rise_from_the_clean_face_eV": {"rev-vdW-DF2": -0.56, "r²SCAN+rVV10": -0.62, "optB88-vdW": -0.58, "RPBE": -0.37, "range": "0.25 eV, 47% of their mean size (0.06 eV without RPBE)", "signs": "agree"}, "in_rev-vdW-DF2": {"bonded": "C to 2 Rh", "bonded_on_the_clean_face": "C to 2 Rh", "bonds_to_the_slab_Å": {"C1–Rh(s)": [2.12, 2.12]}, "own_bonds_Å": {"C1–H2": 1.12, "C1–O3": 1.28, "O3–H4": 1.07}, "bader_charge_e": 0.32, "bader_charges_e": {"C1": 0.59, "H2": 0.12, "O3": -1.05, "H4": 0.66}, "work_function_eV": {"the_layer_alone": 7.8, "with_it": 7.44}, "wavenumbers_cm-1": "155 242 298 334 450 691 1039 1228 1378 1443 1984 2805", "to_the_nearest_spectators_Å": ["H4–F(l) 1.33", "H2–F(l) 2.50", "H2–F(l) 2.65"], "structure_Å": "C1 0.00 0.00 1.74; H2 0.91 -0.56 2.06; O3 -0.65 0.42 2.76; H4 -1.52 0.98 2.50; Rh(s) -1.01 -0.92 0.12; Rh(s) 0.29 1.34 0.11; F(l) -2.51 1.66 1.94; F(l) 3.01 -1.79 1.51; F(l) 0.39 -3.15 1.87"}, "run_times": ["a search for a fragment's layers with the learned potential PET-MAD (88 atoms): 1,709 s on 16 vCPUs (AMD EPYC).", "anneals by molecular dynamics, and relaxations with a learned potential, and not DFT (74 atoms): 104 s on one shared H100.", "relaxations with a learned potential, and not DFT, 2 runs (74 to 78 atoms): 1 s each on one shared H100.", "rev-vdW-DF2 relaxation of a slab in our DFT code, 8 runs (74 to 78 atoms): 43 to 174 s each on 16 vCPUs (AMD EPYC, Intel Xeon).", "rev-vdW-DF2 single point on a slab in our DFT code, with a search for lower electronic states, 3 runs (74 to 78 atoms): 16 to 287 s each on 16 vCPUs (AMD EPYC).", "a search for a fragment's poses with the learned potential PET-MAD (68 atoms): 130 s on 16 vCPUs (AMD EPYC).", "a search for a fragment's poses among spectators with the learned potential PET-MAD (78 atoms): 421 s on 16 vCPUs (Intel Xeon).", "r²SCAN+rVV10 single point on a slab in our DFT code, with a search for lower electronic states, 2 runs (74 to 78 atoms): 117 to 134 s each on 16 vCPUs (AMD EPYC).", "optB88-vdW single point on a slab in our DFT code, with a search for lower electronic states, 2 runs (74 to 78 atoms): 38 to 94 s each on 16 vCPUs (AMD EPYC, Intel Xeon).", "RPBE single point on a slab in our DFT code, with a search for lower electronic states, 2 runs (74 to 78 atoms): 30 to 58 s each on 16 vCPUs (AMD EPYC, Intel Xeon).", "rev-vdW-DF2 force constants of an adsorbate by finite differences in our DFT code (78 atoms): 273 s on 16 vCPUs (AMD EPYC)."]}